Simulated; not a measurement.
{"formula": "C17H17N3OS", "space_group": "P-1", "property": "effective masses", "method": {"name": "r²SCAN+rVV10 without spin–orbit coupling or phonons, as the bare bands' conductivity masses, averaged over each edge's carriers at 300 K", "program": "The DFT code and BoltzTraP2 26.3.1"}, "notes": ["A carrier's mass is the harmonic mean over directions.", "The distance to the next band is the least at one k-point, among the states within 0.1 eV of the edge.", "A density-of-states mass gives the effective density of states at 300 K, and can lie under the conductivity mass where a band isn't parabolic.", "Coordinates of k are in the reciprocal axes of the conventional cell.", "The remaining notes are on the crystal's structure and ground state.", "In a crystal of molecules, the gap in r²SCAN+rVV10 was typically 35 to 45% narrower than by G₀W₀ in our tests."], "structure": {"cell": {"a": 6.882, "b": 8.428, "c": 13.397, "alpha": 104.53, "beta": 95.65, "gamma": 102.15}, "sites": [["C", "2i", -0.0039, 0.3684, 0.0879], ["C", "2i", 0.0293, 0.8011, 0.9152], ["C", "2i", 0.0982, 0.1536, 0.154], ["C", "2i", 0.1451, 0.4924, 0.1603], ["C", "2i", 0.1736, 0.3355, 0.4821], ["C", "2i", 0.1937, 0.1215, 0.713], ["C", "2i", 0.2229, 0.2125, 0.8194], ["C", "2i", 0.2468, 0.2759, 0.2276], ["C", "2i", 0.268, 0.4455, 0.2312], ["C", "2i", 0.2933, 0.5386, 0.7071], ["C", "2i", 0.3379, 0.6932, 0.3851], ["C", "2i", 0.3365, 0.0309, 0.6896], ["C", "2i", 0.3499, 0.9276, 0.5891], ["C", "2i", 0.3682, 0.3508, 0.5457], ["C", "2i", 0.3863, 0.192, 0.8779], ["C", "2i", 0.4632, 0.2716, 0.9912], ["C", "2i", 0.4865, 0.7394, 0.4776], ["H", "2i", 0.1004, 0.5953, 0.9668], ["H", "2i", 0.0711, 0.1217, 0.6557], ["H", "2i", 0.0797, 0.0222, 0.1524], ["H", "2i", 0.0494, 0.3083, 0.5251], ["H", "2i", 0.1462, 0.8977, 0.9715], ["H", "2i", 0.1263, 0.2907, 0.853], ["H", "2i", 0.1675, 0.6249, 0.1642], ["H", "2i", 0.151, 0.2335, 0.4106], ["H", "2i", 0.1685, 0.4527, 0.4618], ["H", "2i", 0.298, 0.6632, 0.6959], ["H", "2i", 0.1393, 0.4607, 0.6872], ["H", "2i", 0.2373, 0.925, 0.5249], ["H", "2i", 0.3422, 0.2402, 0.2832], ["H", "2i", 0.3444, 0.3144, 0.0303], ["H", "2i", 0.3481, 0.5531, 0.7886], ["H", "2i", 0.4111, 0.6178, -0.0035], ["H", "2i", 0.5158, 0.185, 0.0297], ["O", "2i", 0.177, 0.7321, 0.3681], ["N", "2i", 0.4053, 0.5751, 0.3099], ["N", "2i", 0.4223, 0.4554, 0.6434], ["N", "2i", 0.4859, 0.8426, 0.5749], ["S", "2i", 0.4941, 0.9413, 0.1989]], "relaxed_in": "r²SCAN+rVV10", "starting_structure": "a measured one from the Crystallography Open Database"}, "values": {"electron_mass_mₑ": 6.4, "electron_masses_by_direction_mₑ": {"at 12° from c": 3.9, "at 11° from a": 7.8, "at 11° from the normal to the ac plane": 12}, "electron_density_of_states_mass_mₑ": 5.7, "effective_density_of_conduction_states_at_300_K_per_cm3": 3.4e+20, "conduction_bottom_at": "zone-boundary point k = (0.5, −0.5, 0)", "distance_to_the_next_conduction_band_eV": 0.0, "hole_mass_mₑ": 9.7, "hole_masses_by_direction_mₑ": {"at 17° from [1−10]": 4.8, "at 22° from the normal to the bc plane": 18, "at 10° from the normal to the ab plane": 21}, "hole_density_of_states_mass_mₑ": 6.6, "effective_density_of_valence_states_at_300_K_per_cm3": 4.3e+20, "valence_top_at": "zone-boundary point k = (0.5, 0, −0.5)", "distance_to_the_next_valence_band_eV": 0.03}, "ground_state": {"method": "r²SCAN+rVV10", "program": "dft", "energy_above_hull_meV_per_atom": 219, "magnetic_order": "none"}, "notes_on_the_results": {"notes": ["The remaining notes are on the crystal's structure and ground state.", "Its volume ends 9% smaller than in the measured structure from which it began. The calculation leaves out thermal and zero-point expansion."], "on_the_method": {"known_error": "We have no test on crystals of molecules or on bands as narrow as its electrons' and holes', whose masses depend strongly on the functional, and whose real carriers often hop as small polarons."}}, "run_times": {"this_property": ["r²SCAN+rVV10 single point with band energies, 6 runs (78 atoms, 18 k-points): from 11 s (bands at 1 k-point) to 1.9 min (bands at 320 k-points) on 16 vCPUs (Intel Xeon), summing to 6.1 min.", "BoltzTraP2, band interpolation and Boltzmann transport (78 atoms, 4 bands, 374 irreducible k-points): 4 s on 4 vCPUs (Intel Xeon).", "Together these used 98 vCPU-minutes."]}}